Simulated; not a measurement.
{"formula": "Sc6Ni5Al", "space_group": "Cmmm", "property": "orbital make-up of the electronic states", "method": {"name": "r²SCAN, with Löwdin's projections of the states", "program": "our DFT code", "known_error": "In our tests on 61 crystals, our DFT code and VASP agreed within 0.05 eV on a centre and 1 point on a share nine times in ten, but another choice of orbitals often changes a share by 10 to 60% of itself, and typically moves a centre by 0.1 eV, or by 0.3 for an early metal's d and 0.7 for a metal's p."}, "notes": ["Our DFT code projects the states on free atoms' orbitals, made orthogonal by Löwdin's method, and our own script averages over energy, so counts and shares are approximate.", "A shell's centre is the mean energy of the middle 80% of its filled states, over all its element's atoms, and its marks are the means around their 10% and 90% points. Its count includes its share of the bonds, so a formally empty shell has one too.", "Energies are from the Fermi level, and states are counted down to −12 eV, or −17 for Sc 3d and Al 3p. A shell may have gaps between its marks, so its centre is a mean and needn't be a level. Weight in a distant band can pull a mark far out, and the centre too.", "Densities of states are of both spins, and are converged to about 5%, except beside narrow peaks and in dips. Those at the Fermi level are averaged over about 0.1 eV, so beside a steep edge they take in its tail.", "The rest of the states lies in shells that aren't named, such as most elements' outer s, or in no orbital, as between the atoms. Most metals' empty p shells aren't projected on, so their neighbours' counts and shares take in part of that weight.", "The d shell of Sc is wide enough to take in part of the neighbours' states, so its weight in the filled states and at the Fermi level can be too high."], "structure": {"cell": {"a": 4.497, "b": 13.568, "c": 6.391}, "sites": [["Sc", "4k", 0, 0, 0.2355], ["Sc", "8n", 0, 0.3279, 0.2469], ["Ni", "2b", 0.5, 0, 0], ["Ni", "4i", 0, 0.1685, 0], ["Ni", "4j", 0, 0.1503, 0.5], ["Al", "2c", 0.5, 0, 0.5]], "relaxed_in": "r²SCAN", "starting_structure": "a calculated one from the Alexandria database"}, "values": {"filled_shells": {"Sc 3d": {"electrons_per_atom": 1.9, "centre_eV": -2.06, "lower_mark_eV": -3.8, "upper_mark_eV": -0.4}, "Ni 3d": {"electrons_per_atom": 8.9, "centre_eV": -2.03, "lower_mark_eV": -2.8, "upper_mark_eV": -1.2}, "Al 3p": {"electrons_per_atom": 2.7, "centre_eV": -2.47, "lower_mark_eV": -4.7, "upper_mark_eV": -0.5}}, "states_at_the_fermi_level_per_eV_per_atom": 0.7, "mean_states_per_eV_per_atom_in_ranges_from_the_fermi_level": {"−1.5 to 0 eV": 0.69, "−0.3 to 0 eV": 0.69, "0 to 0.3 eV": 0.7, "0 to 1.5 eV": 0.86}, "shares_at_the_fermi_level_percent": {"Sc 3d": 42, "Ni 3d": 30, "Al 3p": 7, "the rest": 21}, "states_at_the_fermi_level_per_eV_per_atom_of_its_element": {"Sc 3d": 0.59, "Ni 3d": 0.5, "Al 3p": 0.58}}, "ground_state": {"method": "r²SCAN", "program": "our DFT code", "energy_above_hull_meV_per_atom": 39, "magnetic_order": "none"}, "notes_on_the_results": {"notes": ["Within 1.5 eV of the Fermi level the density of states, per eV and atom and averaged over about 0.1 eV, is highest (1.60) at +1.20 eV. It stays above half of that from +0.78 to +1.33 eV. Within 1.5 eV of the Fermi level it is lowest (0.46) at +1.40 eV."]}, "run_times": {"this_property": ["Our DFT code, r²SCAN single point with density of states (12 atoms, 384 k-points, 2,475-point k-mesh for the density of states): 45 s on 16 vCPUs (AMD EPYC)."]}}